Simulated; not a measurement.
{"formula": "LaPdTl", "space_group": "P-62m", "property": "relaxed structure and formation energy", "method": {"name": "r²SCAN", "program": "our DFT code", "known_error": "On alloys and other crystals with few anions or none in our tests, it missed measured formation enthalpies by 0.05 eV per atom and volumes by 1.5% on average. Its competing phases and elements may have used one too. Put on one zero, their energies agreed within 0.13 meV per atom in nine of ten, but about one magnetic run in fifty ended in another state."}, "notes": ["A learned potential took the relaxation's first steps, and DFT finished it. No distortion of lower symmetry was looked for, except any that an order of spins or orbitals brings, so the crystal may be unstable against one.", "The values with spin–orbit coupling rest on a further run, with no atom moved. All the others leave it out. In our tests on six compounds, our DFT code and VASP differed by 0.01 eV per atom on average in the coupling's effect on the formation energy.", "The hull is built from a list of measured and predicted phases of these elements, in the same method. Most of those were relaxed by a learned potential and then loosely by DFT, which in a few left the potential's cell as it was.", "In our tests the cohesive energies of 22 transition metals missed by 0.4 eV per atom on average, and a compound carries its elements' errors in proportion.", "Without spin–orbit coupling, which lowers free atoms of Tl, Pb, Bi and Po, the cohesive energy is too high.", "The states at the Fermi level are averaged over about 0.1 eV.", "A label such as Pd1 counts that element's sites, in the structure's order.", "Our list of phases has no other structure of this formula, so none was compared."], "values": {"formation_energy_eV_per_atom": -0.752, "energy_above_hull_meV_per_atom": 0, "cohesive_energy_eV_per_atom": 4.12, "band_gap_eV": 0.0, "states_at_fermi_level_per_eV_per_atom": 0.71, "unenhanced_sommerfeld_coefficient_mJ_per_K2_per_mol_of_atoms": 1.68, "density_g_per_cm3": 10.11, "volume_Å3_per_atom": 24.62, "magnetic_order": "none", "formation_energy_with_spin_orbit_eV_per_atom": -0.779, "band_gap_with_spin_orbit_eV": 0.0, "states_at_fermi_level_with_spin_orbit_per_eV_per_atom": 0.68, "dimensions_of_bonding": 3, "is_polar": false, "nearest_neighbours_Å": {"Pd–Tl": 2.87, "La–Pd": 3.14}, "neighbours": {"La": "5 Pd (4 at 3.14 and 1 at 3.26 Å), 6 Tl (2 at 3.34 and 4 at 3.49 Å) and 2 La at 4.02 Å", "Pd1": "6 Tl at 2.87 Å and 3 La at 3.26 Å", "Pd2": "3 Tl at 3.01 Å and 6 La at 3.14 Å", "Tl": "4 Pd (2 at 2.87 and 2 at 3.01 Å) and 6 La (2 at 3.34 and 4 at 3.49 Å)"}, "shortest_distances_of_other_pairs_Å": {"Tl–Tl": 3.55}, "lowest_mixture_of_other_formulas": [{"formula": "La2Pd2Tl", "space_group": "P4/mbm", "share_of_atoms": 0.556, "formation_energy_eV_per_atom": -0.835, "structure_is_by_analogy": true}, {"formula": "LaTl3", "space_group": "Pm-3m", "share_of_atoms": 0.222, "formation_energy_eV_per_atom": -0.429, "structure_is_from": "the Materials Project"}, {"formula": "LaPd2Tl", "space_group": "Pmma", "share_of_atoms": 0.222, "formation_energy_eV_per_atom": -0.717, "structure_is_from": "Alexandria"}], "energy_above_that_mixture_meV_per_atom": -33}, "measured": ["Measured at an unlisted temperature: a = 7.873 Å and c = 4.027 Å (Zeitschrift für Metallkunde 65, 40, 1974; COD 1523618). The relaxed volume is 2.5% larger. In the measured cell, the relaxed fractional coordinates put every atom within 0.10 Å of its measured place. One Tl atom's 2 nearest Tl in the measured crystal lie at a mean of 3.34 Å, and in the relaxed one the same atoms lie at a mean of 3.55 Å. Either the calculation or the measurement may be at fault, since published coordinates are often much less sure than the cell.", "Measured: volume 24.02 Å³/atom (diffraction)."], "structure": {"cell": {"a": 7.977, "c": 4.021}, "sites": [["La", "3f", 0.409, 0, 0], ["Pd", "1a", 0, 0, 0], ["Pd", "2d", "1/3", "2/3", 0.5], ["Tl", "3g", 0.7428, 0, 0.5]], "relaxed_in": "r²SCAN", "before_relaxation": {"source": "a measured one from the Crystallography Open Database", "space_group": "P-62m", "cell": {"a": 7.873, "c": 4.027}, "sites": [["La", "3f", 0.415, 0, 0], ["Pd", "1a", 0, 0, 0], ["Pd", "2d", "1/3", "2/3", 0.5], ["Tl", "3g", 0.755, 0, 0.5]]}}, "notes_on_the_results": {"notes": ["The formation energy is relative to double hcp La, fcc Pd (ferromagnetic in r²SCAN, unlike the real metal; the moments lower it by about 10 meV per atom) and hcp Tl.", "The relaxed crystal is itself among the listed phases, one from the Materials Project, and the Materials Project or the COD lists a sample in its space group.", "No lower state came from starting with parallel or opposed spins."]}, "run_times": {"relaxation_and_ground_state": ["Our DFT code, r²SCAN single point, 10 runs (9 atoms): from 14 s (225 k-points, light settings) to 46 s (225 k-points, spin-polarised, light settings) on 4 vCPUs (AMD EPYC), summing to 4.6 min.", "Our DFT code, r²SCAN single point, 4 runs (18 atoms, spin-polarised, light settings): from 21 s (5×5×5 k-mesh) to 41 s (180 k-points) on 16 vCPUs (AMD EPYC), summing to 2.3 min.", "Our DFT code, r²SCAN relaxation (9 atoms, 225 k-points, 4 steps): 24 s on 4 vCPUs (AMD EPYC).", "Our DFT code, r²SCAN relaxation (9 atoms, 588 k-points, 5 steps): 19 s on 16 vCPUs (AMD EPYC).", "Our DFT code, r²SCAN single point with band energies (9 atoms, 250 k-points, bands at 120 k-points): 21 s on 16 vCPUs (AMD EPYC).", "Our DFT code, r²SCAN single point with density of states (9 atoms, 112 k-points, 896-point k-mesh for the density of states): 32 s on 4 vCPUs (AMD EPYC).", "Our DFT code, r²SCAN+SOC single point with density of states (9 atoms, 112 k-points, 896-point k-mesh for the density of states): 39 s on 16 vCPUs (AMD EPYC).", "Together these used 79 vCPU-minutes."]}}